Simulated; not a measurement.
{"formula": "La2Au3Al", "space_group": "Fmmm", "property": "Mössbauer parameters", "of": {"nucleus": "197Au"}, "method": {"name": "r²SCAN", "program": "dft", "known_error": "Those of linear gold(I) were 11 to 38% too small, and those of square-planar gold(III) up to 1.9 mm/s off, most of all where the measured one is near zero."}, "notes": ["Spin–orbit coupling is left out, which can move the gradients at and beside Au. In our tests it moved some heavy elements' by next to nothing, and Bi's in Bi₂Se₃ by over half.", "The line was fitted to shifts from −1.47 to +2.45 mm/s, so one outside that range may be further off."], "caution": "The crystal's structure or ground state is in some doubt; see the notes after the results.", "structure": {"cell": {"a": 7.652, "b": 9.327, "c": 16.239}, "sites": [["La", "8f", 0.25, 0.25, 0.25], ["La", "8g", 0.2376, 0, 0], ["Au", "8i", 0, 0, 0.1751], ["Au", "16m", 0, 0.2359, 0.4135], ["Al", "8i", 0, 0, 0.3342]], "relaxed_in": "r²SCAN", "starting_structure": "a calculated one from the Alexandria database"}, "values": {"sites": {"Au1": {"isomer_shift_mm_per_s": null, "quadrupole_splitting_mm_per_s": 3.54, "Vzz_1e21_V_per_m2": 32.0, "asymmetry": 0.51, "Vzz_axis": "along a"}, "Au2": {"isomer_shift_mm_per_s": null, "quadrupole_splitting_mm_per_s": 4.53, "Vzz_1e21_V_per_m2": 41.9, "asymmetry": 0.36, "Vzz_axis": "along a"}}}, "ground_state": {"method": "r²SCAN", "program": "dft", "energy_above_hull_meV_per_atom": 31, "magnetic_order": "none"}, "notes_on_the_results": {"notes": ["The parameters are for atoms at rest. Velocities are for the γ ray of 77.3 keV. The splitting has the sign of eQVzz, for the ground level's tabulated quadrupole moment Q of +547 mb (Stone, IAEA, INDC(NDS)-0833, 2021). A site's number counts its element's sites in the structure's order.", "At Au1 the isomer shift comes out as +5.27 mm/s.", "At Au2 the isomer shift comes out as +5.41 mm/s.", "By Löwdin's projections in the DFT code, Au1's d orbitals hold 9.59 electrons, and dxy + dx²−y² − (dxz + dyz)/2 − dz² is −0.02, with z along the axis of Vzz; Au2's d orbitals hold 9.61 electrons, and dxy + dx²−y² − (dxz + dyz)/2 − dz² is −0.04, with z along the axis of Vzz. These counts move charge from anions to cations, so they compare only between sites with like neighbours, and to about 0.03 electron. A positive imbalance makes Vzz more positive, but uneven p orbitals, which aren't counted, often outweigh it.", "The isomer shift is against a source in Pt, from the density at the nucleus by a straight line that is fitted to the measured shifts of 12 sites. It misses those by nearly a fifth of their range, so the shift isn't given as a value.", "The remaining notes are on the crystal's structure and ground state.", "Another structure of this formula, one from OQMD in space group Pmm2, lies 23 meV per atom below the crystal."]}, "run_times": {"this_property": ["r²SCAN single point with electric field gradients (12 atoms, 720 k-points): 2.1 min on 4 vCPUs (Intel Xeon).", "r²SCAN single point with electric field gradients on a coarser k-mesh as a check (12 atoms, 297 k-points): 58 s on 4 vCPUs (Intel Xeon).", "r²SCAN single point (12 atoms, 297 k-points): 68 s on 4 vCPUs (Intel Xeon).", "Together these used 17 vCPU-minutes."]}}